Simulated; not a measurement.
{"formula": "MnFe14Co", "space_group": "Cmmm", "property": "magnetic moments under pressure", "method": {"name": "r²SCAN, from cells of slightly less and more volume with the shape and atoms relaxed, at 0 K", "program": "dft", "known_error": "In our tests of r²SCAN on three strongly magnetic metals, the net moment's fall with pressure was within 12% of the measured one in two of them, but three times too small in YFe₂, and in 29 crystals whose d ln m/d ln V was 1 or more, another meta-GGA found no magnetic order in half, and typically differed by a factor of two in the rest."}, "notes": ["The remaining notes are on the crystal's structure and ground state.", "r²SCAN puts the magnetic metals Cr, Fe and Co too low in energy beside many of their compounds, so one that has been made can seem unstable, most of all where that element is among its competing phases.", "r²SCAN can give a metal moments that are too large, or that the real one lacks, and can choose the wrong order."], "caution": "Some of these results are doubtful; see the notes after them.", "structure": {"cell": {"a": 5.767, "b": 8.129, "c": 8.106}, "sites": [["Mn", "2a", 0, 0, 0], ["Fe", "2c", 0.5, 0, 0.5], ["Fe", "2d", 0, 0, 0.5], ["Fe", "4e", 0.25, 0.25, 0], ["Fe", "4f", 0.25, 0.25, 0.5], ["Fe", "8n", 0, 0.2443, 0.2492], ["Fe", "8o", 0.2581, 0, 0.2517], ["Co", "2b", 0.5, 0, 0]], "relaxed_in": "r²SCAN", "starting_structure": "a calculated one from the Alexandria database"}, "values": {"log_moment_slope_with_log_volume": 0.38, "hydrostatic_bulk_modulus_GPa": 185}, "ground_state": {"method": "r²SCAN", "program": "dft", "energy_above_hull_meV_per_atom": 41, "magnetic_order": "ferromagnetic"}, "notes_on_the_results": {"notes": ["With 2% less and more volume (steps of 0.02 in ln V), and the shape and atoms relaxed, in the same magnetic order, the pressure changes by +3.95 and −3.47 GPa, which is a bulk modulus of 185 GPa. Each 1% of volume changes a by 0.35%, b by 0.34% and c by 0.32%.", "The integral of the spin density's size, which is 2.97 μB per atom, changes by −0.72% when squeezed and by +0.82% when stretched, so d ln m/d ln V is 0.38. The net moment changes by −0.171 and +0.252 μB per formula unit.", "Its elastic constants give a hydrostatic bulk modulus of 170 GPa instead, so the modulus and any slopes are rough."]}, "run_times": {"this_property": ["r²SCAN relaxation in a fixed cell, 8 runs (16 atoms, 500 k-points, spin-polarised): from 46 s to 81 s (both of those: 2 steps) on 16 vCPUs, summing to 8.0 min."]}}